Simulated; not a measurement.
{"property": "binding energies and charge levels of a defect pair", "host": "crystalline InGaZnO₄, with Ga and Zn ordered in rows", "formula": "InGaZnO4", "space_group": "P2/m", "defect": "Ga on a site of Zn next to Hf on a site of In", "symbol": "Ga_Zn–Hf_In", "method": "The defects' values and the gaps are calculated by DFT, and not measured. The main ones are the hybrid HSE06's, with PBE0's and r²SCAN's beside them where those were obtained. The program is the DFT code, a plane-wave PAW code, at 420 eV, with one mean-value k-point in each supercell. In every functional the cell is held at r²SCAN's lattice, and the host's sites and the distances between them are r²SCAN's. At each charge r²SCAN relaxed many starts in the small cell (sites, bonds made or broken, spins and random moves), and the best of those in the main cell. HSE06 then relaxed the best few at the charges that might be stable, with further starts where a carrier might settle on one atom. PBE0, whose gap is wider, relaxed HSE06's lowest states again. Charged cells have Kumagai and Oba's correction (Phys. Rev. B 89, 195205), by our own code, with the static permittivity. Band edges are the perfect crystal's in the same functional, a hybrid's from a coarse mesh plus r²SCAN's change to a fine one, and they aren't shifted to the measured gap. As a check of the size, r²SCAN's lowest structures were relaxed again in the large cell. There is no spin–orbit coupling, dispersion term or vibrational energy. Each run's spin is collinear and fixed. Open shells with no net spin were tried only on dangling bonds in a covalent crystal, or where some moments had turned over by themselves. Holes on separate anions were mostly tried only with parallel spins, so their net spin is undecided.", "known_error": "Against 60 measured levels of pairs, most of them in Si and none a deep one in an oxide, this method's HSE06 missed by 0.09 eV on average and by at most 0.42, so close levels or spins may be in the wrong order, and 14 of the 60 came out metastable or at or beyond a band's edge. Against 18 measured binding energies HSE06 missed by 0.21 eV on average and by at most 0.74, nearly always binding too strongly. Other functionals' values weren't checked against measurements. Levels in wide-gap oxides and nitrides are probably less sure, since they move with the share of exact exchange. The large cell moved about 95% of r²SCAN's levels and bindings by 0.09 eV or less, though it tends to move a layered host's further. Searching 61 defects again, with three times the random moves, found a lower state in HSE06 for 5 of them, by 0.2 to 0.5 eV, and at 7 of 183 stable charges.", "definitions": "The two parts are nearest neighbours of their kinds of site, and an interstitial lies beside its partner or on an atom beside it. A binding energy is the separate parts' energy less the pair's, so it's positive where they attract. At a fixed charge the parts share it in the cheapest way that their counted states allow, which may leave a hole (h⁺) or an electron (e⁻) to the crystal. At a given Fermi level each has its own stable charge, and electrons come and go at that level. A neutral defect is the lowest of its neutral state and its charged ones with their carriers given to the crystal, at the band's edge or self-trapped. Each charge has the lowest sites, shape and spin that were found for it, so a level may join states on unlike sites. Levels are thermodynamic. Stable charges, structures and unlabelled values are HSE06's. A level at or just beyond an edge is of a localised state, and may lie inside the real gap, above all where HSE06's is too narrow. Another functional's values are for the same charges, from its own valence band, and may lie outside its own gap. They're left out where no such state was obtained in it, or its lowest isn't counted. A state isn't counted if a carrier has over 30% of its weight spread on the far half of the atoms, so shallow, hydrogen-like levels are missing, and such a donor or acceptor shows as charged across the gap. Nor is one in which the host breaks down at an extreme charge, by joining its anions with more holes than the parts bring or by further atoms leaving their sites, though most that have a milder charge's shape do count, as do most pairs with v_O at +2. Such states weren't searched in full. A state's energy is its cell's less the perfect cell's, with its electrons exchanged at the valence band's top and no reservoir for its atoms. Its nearest atoms are in Å from its middle. An atom's moment is the spin in its share of the cell, which can be a neighbour's dangling bond's. A small v is a vacancy.", "notes_with_values_in_HSE06_unless_they_name_another_method": [], "band_gap_eV": {"HSE06": 2.98, "PBE0": 3.68, "r2SCAN": 1.78}, "binding_energies": {"at_fixed_charge": [{"reaction": "Ga_Zn(+1) + Hf_In(+1) → Ga_Zn–Hf_In(+2)", "binding_eV": {"HSE06": -0.23, "PBE0": -0.23, "r2SCAN": -0.23, "r2SCAN_in_the_large_cell": -0.28}}], "by_fermi_level_in_HSE06": [{"fermi_level": "the valence band's top", "reaction": "Ga_Zn(+1) + Hf_In(+1) → Ga_Zn–Hf_In(+2)", "binding_eV": {"HSE06": -0.23}}, {"fermi_level": "mid-gap", "reaction": "Ga_Zn(+1) + Hf_In(+1) → Ga_Zn–Hf_In(+2)", "binding_eV": {"HSE06": -0.23}}, {"fermi_level": "the conduction band's bottom", "reaction": "Ga_Zn(+1) + Hf_In(+1) → Ga_Zn–Hf_In(+2)", "binding_eV": {"HSE06": -0.23}}], "between_neutral_defects_in_HSE06": {"binding_eV": {"HSE06": -0.23}, "with_their_carriers_in_the_crystal": ["Ga_Zn–Hf_In(+2)", "Ga_Zn(+1)", "Hf_In(+1)"]}}, "stable_charges_in_HSE06": [2], "charge_transition_levels": [], "parts_alone": {"Ga_Zn": {"stable_charges_in_HSE06": [1], "charge_transition_levels": []}, "Hf_In": {"stable_charges_in_HSE06": [1], "charge_transition_levels": []}}, "states": [{"method": "HSE06", "charge": 2, "stable_for_fermi_levels_eV": [0.0, 2.98], "net_spin_μB": 0, "structure": "One Hf lies 0.39 Å from a 6-fold site of In, with 7 O at 2.05 to 2.34 Å. One Ga lies on a 5-fold site of Zn, with 5 O at 1.86 to 2.39 Å. Those two atoms are 3.76 Å apart.", "energy_eV": {"HSE06": -10595.284}, "of_which_Kumagai_Oba_correction_eV": 0.667, "nearest_atoms": ["Hf 0.80 -0.48 -1.63", "Ga -0.80 0.48 1.63", "O 0.78 -0.39 2.05", "O -0.78 2.31 1.96", "O -2.43 -0.43 1.93", "O -0.76 0.42 -0.27", "O 2.53 -1.42 -2.24", "O 0.82 1.50 -2.22", "O -0.94 -1.45 -2.30", "O 0.78 -2.24 -0.35", "O 2.35 0.44 -0.22", "O 0.73 -0.50 -3.97", "O -0.75 0.55 4.02"], "next_state_found": {"method": "HSE06", "higher_by_eV": {"HSE06": 0.07}, "net_spin_μB": 0, "structure": "One Hf lies on a 6-fold site of In, with 6 O at 2.06 to 2.15 Å. One Ga lies on a 5-fold site of Zn, with 5 O at 1.85 to 2.25 Å. Those two atoms are 3.62 Å apart."}}], "search": {"charges_tried": [0, 1, 2], "r2SCAN_relaxations_in_the_small_cell": 133, "r2SCAN_relaxations_in_the_main_cell": 6, "HSE06_relaxations": 2}, "host_crystal": {"lattice": "relaxed in r²SCAN", "primitive_cell_Å": ["6.6339 0.0247 0.0277", "-1.6478 2.8541 0.0000", "1.6985 0.9806 8.6079"], "atoms_Å": ["Ga 1.6543 2.8578 0.0470", "In 1.6927 2.8800 5.5759", "Ga 0.0327 1.9216 2.4968", "O 1.6350 2.8467 2.2002", "O 0.0520 1.9327 0.3436", "O 6.6606 1.9428 4.4664", "O 5.0066 0.9878 6.7130", "Zn 1.6929 0.9774 8.5639", "In 5.0097 2.8923 5.5897", "Zn 3.3403 1.9285 2.5878", "O 5.0529 2.9173 2.3209", "O 3.2680 1.8868 0.2505", "O 3.3670 1.9440 4.5695", "O 1.6662 0.9620 6.5822"], "static_permittivity_in_r2SCAN_xx_yy_zz": [9.2, 9.1, 17.2], "supercells": {"small": {"atoms": 84, "nearest_image_Å": 9.9}, "main": {"atoms": 168, "nearest_image_Å": 13.2, "matrix": [[-2, -3, 1], [0, 3, -1], [-1, -3, -1]], "k_point": [0.147, 0.187, -0.292]}, "large": {"atoms": 336, "nearest_image_Å": 17.3}}}, "run_times": ["search of many r²SCAN relaxations, four at a time, in the small cell, 7 runs (84 atoms): 394 to 1,055 s each on 16 vCPUs (AMD EPYC).", "r²SCAN relaxation, in the main cell, 7 runs: 75 to 172 s each on 8 vCPUs (AMD EPYC).", "HSE06 band edges, in the primitive cell (14 atoms): 20 s on 32 vCPUs (AMD EPYC).", "r²SCAN band edges, in the primitive cell, 2 runs (14 atoms): 8 to 75 s each on 32 vCPUs (AMD EPYC).", "HSE06 relaxation, in the main cell, 3 runs: 7 s each on one H100.", "r²SCAN relaxation, in the large cell: 64 s on 32 vCPUs (AMD EPYC).", "r²SCAN relaxation, in the large cell: 7 s on one H100.", "PBE0 relaxation, in the main cell, 2 runs: 7 s each on one H100.", "PBE0 band edges, in the primitive cell (14 atoms): 19 s on 32 vCPUs (AMD EPYC)."]}